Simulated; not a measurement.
{"formula": "Ra2NiTe3O12", "space_group": "R-3m", "property": "relaxed structure and formation energy", "method": {"name": "r²SCAN+U (U = 2.4 eV on Ni)", "program": "our DFT code", "known_error": "On oxides and halides with a U in our tests, it missed measured formation enthalpies by 0.03 eV per atom and volumes by 1% on average."}, "notes": ["DFT took every step of the relaxation. No distortion of lower symmetry was looked for, except any that an order of spins or orbitals brings, so the crystal may be unstable against one.", "The values with spin–orbit coupling rest on a further run, with no atom moved and the spins started along c. All the others leave it out. In our tests on six compounds, our DFT code and VASP differed by 0.01 eV per atom on average in the coupling's effect on the formation energy.", "The hull is built from a list of measured and predicted phases of these elements, in the same method. Most of those were relaxed by a learned potential and then loosely by DFT, which in a few left the potential's cell as it was.", "The energies of the metals with a U, and of O₂, F₂ and Cl₂, each have a shift that is fitted to measured formation enthalpies.", "A label such as O1 counts that element's sites, in the structure's order.", "The formation energy is relative to bcc Ra, Ni's fitted energy, trigonal Te and O₂'s fitted energy.", "Our list of phases has no other structure of this formula, so none was compared.", "Nearly all the compounds of Ra from which the hull is built are copies of like elements' compounds, so a missing competing phase is likelier than usual.", "Radium has no stable isotope, so this crystal is radioactive.", "Its gap is called direct or indirect in the zone of the magnetic cell, which is twice as large as the crystal's primitive cell and folds its bands.", "In our tests on oxides of divalent Mn or Ni, the gap in r²SCAN with a U was mostly too narrow, by up to 1.8 eV.", "r²SCAN+U can choose the wrong magnetic order, or give one to a crystal that really has none."], "caution": "Some of these results are doubtful; see the notes after them.", "structure": {"cell": {"a": 7.281, "c": 17.09}, "sites": [["Ra", "6c", 0, 0, 0.3655], ["Ni", "3a", 0, 0, 0], ["Te", "9d", 0.5, 0, 0.5], ["O", "18h", 0.1325, 0.8675, 0.1888], ["O", "18h", 0.1405, 0.8595, 0.9402]], "relaxed_in": "r²SCAN+U (U = 2.4 eV on Ni)", "before_relaxation": {"source": "a guess, made by putting other elements into another crystal's structure, with its cell estimated from like compounds, by learned potentials and a fit to DFT's volumes", "space_group": "R-3m", "cell": {"a": 7.316, "c": 17.078}, "sites": [["Ra", "6c", 0, 0, 0.3555], ["Ni", "3a", 0, 0, 0], ["Te", "9d", 0.5, 0, 0.5], ["O", "18h", 0.1311, 0.8689, 0.1912], ["O", "18h", 0.1395, 0.8605, 0.9411]]}}, "values": {"formation_energy_eV_per_atom": -1.721, "energy_above_hull_meV_per_atom": 17, "band_gap_eV": 1.9, "gap_is_direct": true, "least_direct_gap_eV": 1.9, "density_g_per_cm3": 6.89, "volume_Å3_per_atom": 14.53, "magnetic_order": "antiferromagnetic", "kind_of_order_is_decided_in_this_method": false, "net_moment_μB_per_formula_unit": 0.0, "formation_energy_with_spin_orbit_eV_per_atom": -1.707, "band_gap_with_spin_orbit_eV": 1.9, "dimensions_of_bonding": 3, "is_polar": false, "nearest_neighbours_Å": {"Te–O": 1.86, "Ni–O": 2.05, "Ra–O": 2.9}, "neighbours": {"Ra": "6 O (3 at 2.90 and 3 at 3.18 Å) [3 more O at 3.45 Å]", "Ni": "6 O at 2.05 Å [NiO₆ octahedron, angles 83 to 97°]", "Te": "6 O (2 at 1.86 and 4 at 1.96 Å) [TeO₆ octahedron, angles 85 to 95°]", "O1": "2 Te at 1.96 Å (136° apart) and 1 Ra at 3.18 Å", "O2": "1 Te at 1.86 Å, 1 Ni at 2.05 Å (Te–O–Ni 130°) and 1 Ra at 2.90 Å"}, "lowest_mixture_of_other_formulas": [{"formula": "RaTeO4", "space_group": "Pbcn", "share_of_atoms": 0.667, "formation_energy_eV_per_atom": -1.997, "structure_is_by_analogy": true}, {"formula": "NiTeO4", "space_group": "P2_1/c", "share_of_atoms": 0.333, "formation_energy_eV_per_atom": -1.219, "structure_is_from": "the Materials Project"}], "energy_above_that_mixture_meV_per_atom": 17}, "notes_on_the_results": {"notes": ["Through its 6 O, Ra shares corners with 3 Ni and 9 Te. Through its 6 O, Ni shares corners with 6 Ra and 6 Te. Through its 6 O, Te shares corners with 6 Ra, 2 Ni and 4 Te (Te–O–Te 136°).", "The relaxed crystal is itself among the listed phases, one built by analogy with a form of Ba₂NiTe₃O₁₂.", "The magnetic order is undecided, since the lowest states are too close to rank with confidence. The spins lie 7.1 Å or more apart and hardly couple, so they would be paramagnetic at all but the lowest temperatures.", "The gap depends on the order: in r²SCAN+U and on the same k-points, another state, with a net moment of 2.0 μB per formula unit, has a gap that is 0.10 eV narrower.", "Occupations of the d shells' natural orbitals, out of 1 for each spin, with U = 2.4 eV on Ni: Ni, majority 1.00 × 2, 0.99 × 3 and minority 0.99 × 3, 0.13 × 2."]}, "run_times": {"relaxation_and_ground_state": ["Our DFT code, r²SCAN+U single point, 5 runs: from 23 s (18 atoms, 50 k-points, light settings) to 58 s (18 atoms, 50 k-points, spin-polarised) on 4 vCPUs (Intel Xeon), summing to 3.6 min.", "Our DFT code, r²SCAN+U single point, 5 runs (spin-polarised): from 29 s (18 atoms, 175 k-points) to 56 s (36 atoms, 108 k-points) on 16 vCPUs, summing to 3.2 min.", "Our DFT code, r²SCAN+U relaxation (18 atoms, 50 k-points, spin-polarised, 8 steps): 86 s on 16 vCPUs (Intel Xeon).", "Our DFT code, r²SCAN+U single point with band energies, 3 runs (36 atoms, spin-polarised): from 55 s (108 k-points, bands at 5 k-points) to 4.3 min (108 k-points, bands at 54 k-points) on 16 vCPUs, summing to 6.3 min.", "Our DFT code, r²SCAN+U+SOC single point with band energies (36 atoms, 15 k-points, bands at 8 k-points): 5.3 min on 16 vCPUs (Intel Xeon).", "Together these used 4.6 vCPU-hours."]}}